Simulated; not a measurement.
{"material": "amorphous Co₈₂Ta₁₈", "nominal_atomic_percent": {"Co": 82.0, "Ta": 18.0}, "how_its_cells_were_made": "The learned potential PET-OMat-S 1.0 cooled 4 melts of about 100 atoms (starting temperature 1800 to 2000 K) at 14 to 140 K/ps, with its pressure corrected to DFT's, to 45% of their starting temperature, and then to 300 K in a few ps. VASP, in r²SCAN at one k-point, with collinear spin from a ferromagnetic start, then relaxed each glass's atoms and volume at 0 K. So fast a quench leaves more disorder than a real glass has, and the composition may really crystallise or unmix.", "cell": "Number 4 of 4. One cell's values scatter about the glass's.", "atoms_in_the_cell": {"Co": 82, "Ta": 18}, "structure": {"method": "A learned potential's quench, relaxed in r²SCAN by VASP.", "cubic_cell_side_angstrom": 10.655, "positions_angstrom": {"Co": [[8.69, 2.57, 6.93], [2.11, 8.35, 2.91], [2.18, 1.36, 6.37], [10.54, 10.16, 9.14], [7.47, 0.01, 3.52], [8.81, 3.67, 4.8], [9.52, 6.27, 8.67], [8.66, 10.3, 5.73], [0.95, 3.09, 10.42], [8.62, 7.26, 1.86], [3.45, 5.75, 8.95], [2.85, 1.63, 10.35], [4.55, 8.05, 2.18], [5.66, 7.38, 6.43], [3.47, 6.55, 6.42], [2.27, 2.25, 1.95], [0.42, 3.01, 6.35], [5.46, 9.3, 8.29], [2.31, 4.14, 3.3], [2.1, 9.95, 9.93], [7.76, 5.92, 10.38], [6.55, 9.54, 6.03], [6.36, 6.05, 2.28], [2.73, 3.98, 5.66], [1.54, 9.96, 7.47], [10.37, 6.89, 5.29], [8.13, 2.42, 2.88], [3.51, 0.55, 8.37], [8.69, 4.83, 1.95], [0.31, 4.57, 4.6], [4.8, 4.82, 7.05], [9.39, 0.63, 2.15], [10.56, 3.89, 8.35], [5.71, 4.66, 9.34], [5.92, 1.89, 3.07], [8.95, 0.21, 10.54], [4.99, 0.45, 10.19], [8.93, 2.53, 0.58], [9.21, 5.07, 6.61], [4.83, 5.87, 4.39], [1.24, 4.92, 1.29], [8.08, 7.43, 5.89], [4.61, 1.93, 1.23], [8.22, 10.55, 8.08], [6.94, 9.99, 9.99], [8.19, 3.97, 8.94], [6.5, 3.3, 7.36], [7.26, 1.85, 9.45], [5.45, 6.95, 8.85], [0.51, 10.56, 5.24], [7.49, 8.13, 8.18], [2.61, 10.36, 4.23], [1.26, 2.15, 4.34], [10.3, 6.66, 0.32], [1.27, 5.46, 9.6], [9.81, 4.52, 10.54], [3.34, 6.08, 2.45], [5.24, 3.61, 5.05], [0.85, 0.33, 2.89], [4.08, 8.15, 4.51], [8.1, 9.48, 1.6], [4.37, 2.23, 6.73], [0.73, 7.88, 9.11], [7.07, 1.12, 1.08], [2.19, 6.15, 4.51], [4.83, 6.12, 0.44], [6.87, 4.21, 3.54], [4.62, 3.99, 2.58], [6.86, 5.32, 5.6], [7.22, 5.82, 7.82], [4.38, 8.82, 10.36], [8.97, 8.4, 10.0], [1.23, 1.43, 8.64], [0.59, 0.92, 0.49], [5.98, 0.83, 7.83], [5.08, 10.27, 3.82], [10.25, 0.81, 7.06], [4.86, 2.58, 9.2], [8.54, 6.04, 4.0], [9.65, 1.91, 9.13], [9.54, 1.43, 4.51], [5.69, 10.04, 1.64]], "Ta": [[2.42, 7.3, 0.47], [3.4, 4.09, 0.35], [6.59, 3.7, 0.86], [9.91, 8.55, 7.16], [9.69, 9.0, 3.87], [1.1, 5.85, 7.05], [4.13, 10.2, 6.2], [0.33, 6.59, 2.79], [6.56, 7.89, 0.49], [6.75, 8.11, 3.77], [3.09, 8.19, 8.23], [1.72, 8.37, 5.52], [0.18, 9.1, 1.07], [3.05, 10.3, 1.59], [3.75, 1.85, 4.14], [6.72, 1.53, 5.47], [2.64, 3.46, 8.18], [10.56, 3.06, 2.39]]}}, "density": {"method": "The volume that VASP's r²SCAN gave after the learned potential's quench.", "known_error": "Against 31 measured amorphous metals it was 3% high on average, and its root-mean-square error in a change was 9%.", "g_per_cm3": 11.1}}